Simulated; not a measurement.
{"formula": "Sr4Sn4O11", "space_group": "P1", "property": "second-order optical susceptibility", "method": {"name": "r²SCAN perturbation theory to third order, for the electrons at low frequency with the ions held", "program": "The DFT code, with our own scripts for the figures over directions", "known_error": "In our tests on CdTe, ZnGeP₂, GaAs and ZnO, whose gaps in r²SCAN are under 1.5 eV, the largest entries were 1.2, 1.2, 1.35 and 3.2 times those measured with infrared light (ZnO's by Zu et al., arXiv:2304.14532), and a smaller entry was far rougher."}, "notes": ["The response has local fields but no excitons, and keeps r²SCAN's own gap, which is about 1.5 eV on its k-mesh, though a mesh can miss the band edges.", "d is half of χ⁽²⁾, in Voigt's notation with x along a and z along c. Symmetry, and Kleinman's at low frequency, gives the entries that aren't listed, and all change sign in the inverted crystal.", "A powder's d is Kurtz and Perry's root mean square over orientations, which ignores phase matching. The largest d is a size, without its sign.", "Where a cation has a lone pair, as Pb, Bi and Sn can, r²SCAN can greatly overstate the polar distortion, as it did in PbTiO₃ and Sn₂P₂S₆.", "The values leave out spin–orbit coupling.", "The remaining notes are on the crystal's structure and ground state.", "The gap of an oxide of Zn, Cd, In or tetravalent Sn in r²SCAN is often half the real one."], "structure": {"cell": {"a": 5.747, "b": 5.7, "c": 8.214, "alpha": 89.32, "beta": 90.28, "gamma": 88.17}, "sites": [["Sr", "1a", 0, 0, 0], ["Sr", "1a", 0.005, 0.0402, 0.4917], ["Sr", "1a", 0.5056, 0.5621, 0.4919], ["Sr", "1a", 0.5125, 0.5194, 0.0011], ["Sn", "1a", 0.0113, 0.5227, 0.246], ["Sn", "1a", -0.0056, 0.5351, 0.747], ["Sn", "1a", 0.491, 0.0545, 0.7406], ["Sn", "1a", 0.5094, 0.0286, 0.2449], ["O", "1a", 0.0768, 0.531, -0.0051], ["O", "1a", 0.2262, 0.8054, 0.2761], ["O", "1a", 0.2371, 0.7741, 0.7084], ["O", "1a", 0.2952, 0.3114, 0.2906], ["O", "1a", 0.4427, 0.0465, 0.0028], ["O", "1a", 0.5812, -0.0035, 0.4863], ["O", "1a", 0.7291, 0.7407, 0.2074], ["O", "1a", 0.7179, 0.758, 0.7822], ["O", "1a", 0.8205, 0.2385, 0.7722], ["O", "1a", 0.7966, 0.2431, 0.2139], ["O", "1a", 0.9478, 0.5096, 0.4964]], "relaxed_in": "r²SCAN", "starting_structure": "a calculated one from the Open Quantum Materials Database"}, "values": {"powder_d_pm_per_V": 45.9, "largest_d_with_pump_and_harmonic_polarised_alike_pm_per_V": 89.8, "light_polarised_for_that_d": "at θ = 88° from z and φ = 135° from x", "d_pm_per_V": {"d12": 60.3, "d16": -37.5, "d22": 30.4, "d11": -9.6, "d33": -9.6, "d31": -5.21, "d23": 2.34, "d13": -1.8, "d14": 0.83, "d32": -0.5}, "refractive_indices_for_light_polarised": {"at θ = 4° from z and φ = −147° from x": 2.132, "at θ = 86° from z and φ = 34° from x": 2.301, "at θ = 90° from z and φ = −56° from x": 2.311}, "miller_ratio_pm_per_V": 0.686}, "ground_state": {"method": "r²SCAN", "program": "dft", "energy_above_hull_meV_per_atom": 76, "magnetic_order": "none"}, "notes_on_the_results": {"notes": ["Miller's ratio is the powder's d over the cube of the mean linear susceptibility. The run bounds its own numerical error at 0.18 pm/V in an entry of d."]}, "run_times": {"this_property": ["r²SCAN DFPT Raman tensors and χ⁽²⁾ with their ground state (19 atoms, 48 k-points, 144-point k-mesh for the density and further k-points of its own for the field's response): 11 min on 16 vCPUs (Intel Xeon)."]}}